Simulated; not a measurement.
{"formula": "BaCu2Sb2", "space_group": "I4/mmm", "property": "Seebeck coefficient against doping and temperature", "of": {"carriers": "holes"}, "method": {"name": "Boltzmann equation at a constant relaxation time, on HSE06's bands with spin–orbit coupling, as our own script fitted them to its levels and r²SCAN's", "program": "The DFT code and BoltzTraP2 26.3.1", "known_error": "In our tests on five undoped semimetals at 300 K, it had the wrong sign in two, and missed the measured coefficients by 8 to 79 μV/K, while it gave another, Fe₂VAl, a false gap of about 1 eV. In later tests with the DFT code on ScAs and WSi₂, whose bands overlap by over 1 eV, it had the right signs, and missed their small coefficients by up to 7 μV/K. Our only test on a doped crystal whose bands overlap by over 0.1 eV in r²SCAN was Cu₃SbSe₄, which is really a semiconductor, and there it missed measured coefficients by up to 370 μV/K."}, "notes": ["Each mass is that of one parabolic band with as many holes and the same conductivity or Seebeck coefficient. Those are of the holes alone, and count the undoped crystal's own among them.", "The values without an axis are for grains of all orientations side by side.", "While one sign of carrier conducts, the coefficient depends on how the relaxation time changes with energy, and not on its length. The second set of values has scattering in proportion to the density of states, which in doped crystals missed measurements by more, nearly always falling short, and sometimes had the wrong sign. Among undoped semimetals it had the measured sign in CoSi, NbP, NbAs, TaAs and ScAs, but on r²SCAN's bands not in Fe₂VAl.", "Doping only moves the Fermi level in the static crystal's bands, which is crude at 10²¹ per cm³. Phonon drag and polarons are left out, and whether the crystal can be so doped or so heated isn't calculated."], "caution": "Some of these results are doubtful; see the notes after them.", "values": {"seebeck_coefficient_microvolt_per_K": null}, "structure": {"cell": {"a": 4.67, "c": 32.666}, "sites": [["Ba", "2a", 0, 0, 0], ["Ba", "4e", 0, 0, 0.3349], ["Cu", "4e", 0, 0, 0.2074], ["Cu", "8g", 0, 0.5, 0.0843], ["Sb", "4d", 0, 0.5, 0.25], ["Sb", "4e", 0, 0, 0.1259], ["Sb", "4e", 0, 0, 0.4549]], "relaxed_in": "r²SCAN", "starting_structure": "a calculated one from the Materials Cloud three-dimensional crystals database, as copied in the data set Massive Atomic Diversity"}, "ground_state": {"method": "r²SCAN", "program": "dft", "energy_above_hull_meV_per_atom": 9, "magnetic_order": "none"}, "notes_on_the_results": {"notes": ["The fit to HSE06's levels misses by more than our check allows. The interpolation misses further points by about 14 meV, which is more than our check allows. So the figures are only a guide, and aren't counted as this crystal's values.", "The bands are r²SCAN's, corrected by a fit to HSE06's own levels at 60 k-points. Near the edges the fit misses a point that is left out of it by about 63 meV, on average.", "The bands have an overlap of 1.01 eV, against an overlap of 0.86 eV in r²SCAN with spin–orbit coupling. A narrow gap or an overlap can change much with the method, and these results with it.", "Within 0.3 eV of their top, the valence bands have maxima at a point near k = (0.18, 0, 0.01) (4 valleys), at a point near k = (0, 0, 0.5) (2 valleys, 0.05 eV lower), at a point near k = (0, 0, 0.67) (2 valleys, 0.14 eV lower) and at a point near k = (0.13, 0.04, 0.57) (16 valleys, 0.26 eV lower). Here k is in the reciprocal axes of the conventional cell. Near the valence band's top the fit misses one of HSE06's own levels by 136 meV, so a valley there may be only the fit's, and the holes' masses and coefficients may be well off. Near the conduction band's bottom the fit misses one of HSE06's own levels by 27 meV. Valleys with a barrier of under 15 meV between them count as one.", "BoltzTraP2 interpolated the bands from 618 k-points that symmetry leaves distinct, and misses further points in and around the overlap by about 14 meV.", "If the real crystal has a gap, even HSE06 may leave it too narrow or closed, since the structure was relaxed without one, which can move the bonds that set it.", "The undoped crystal's own electrons and holes change the coefficient by 10 μV/K or more up to 10²¹ per cm³ at 300 K, up to 10²¹ at 600 K and up to 10²¹ at 900 K, and the second set's often at heavier doping and lower temperature too. Those values, of which some even have their sign reversed, hang on the overlap, and on giving electrons and holes the same relaxation time.", "The undoped values hang on the overlap, and the coefficient above all on the assumption that electrons and holes have the same relaxation time.", "No doping that was calculated gives the coefficient the carriers' own sign, so they have no power factor.", "The remaining notes are on the crystal's structure and ground state.", "The crystal lies 9 meV per atom above another structure of this formula, one built by analogy with a form of BaNi₂As₂, in space group C2/m.", "Another structure of this formula, one from the Materials Project in space group P4/nmm, lies 6 meV per atom below the crystal."]}, "run_times": {"this_property": ["r²SCAN+SOC single point with band energies, 15 runs (15 atoms, 243 k-points): from 43 s (bands at 63 k-points) to 2.6 min (bands at 65 k-points) on 16 vCPUs, summing to 23 min.", "Gaussian-process model of a hybrid's correction to the bands, 5 runs: 1 to 2 s each on 4 vCPUs (AMD EPYC), summing to 7 s.", "HSE06+SOC single point with band energies, 9 runs (15 atoms, 25 k-points, bands at 6 k-points, light settings): 4.1 to 8.4 min each on 16 vCPUs (Intel Xeon), summing to 52 min.", "BoltzTraP2, band interpolation and Boltzmann transport (15 atoms, 13 bands, 618 irreducible k-points): 11 s on 4 vCPUs (AMD EPYC).", "BoltzTraP2, band interpolation and search for valleys (15 atoms, 13 bands, 618 irreducible k-points): 7 s on 4 vCPUs (AMD EPYC).", "Together these used 20 vCPU-hours."]}}